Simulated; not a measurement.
{"formula": "C32H28Ag2F2N2O4", "space_group": "P-1", "property": "electric field gradients and quadrupole couplings", "method": {"name": "r²SCAN+rVV10", "program": "dft", "known_error": "In our tests on 74 crystals, 83 quadrupole couplings of various elements lay typically 10% from the measured ones, and within 25% four times in five, though small ones can be far off."}, "notes": ["The gradients are for atoms at rest. Vzz is the tensor's principal value of largest size. A coupling is the size of eQVzz/h, for the isotope's tabulated quadrupole moment Q (Stone, IAEA, INDC(NDS)-0833, 2021). A site's number counts its element's sites in the structure's order.", "Our tests had no ²H, and no ¹⁴N in a molecule. Where water or a CH₃, NH₃ or NH₄ group turns, a measured coupling is an average, and can be far smaller.", "The remaining notes are on the crystal's structure and ground state.", "r²SCAN+rVV10 puts Cu's and Ag's filled d levels too high, so such a compound's gap is typically 0.6 to 1.1 eV too narrow, and can close."], "caution": "Some of these results are doubtful; see the notes after them.", "values": {"sites": {"Ag": {"Vzz_1e21_V_per_m2": 14.5, "asymmetry": 0.55}, "C1": {"Vzz_1e21_V_per_m2": 0.7, "asymmetry": 0.9}, "C2": {"Vzz_1e21_V_per_m2": 3.02, "asymmetry": 0.08}, "C3": {"Vzz_1e21_V_per_m2": 3.37, "asymmetry": 0.11}, "C4": {"Vzz_1e21_V_per_m2": 3.48, "asymmetry": 0.08}, "C5": {"Vzz_1e21_V_per_m2": 2.53, "asymmetry": 0.26}, "C6": {"Vzz_1e21_V_per_m2": 2.86, "asymmetry": 0.05}, "C7": {"Vzz_1e21_V_per_m2": 3.09, "asymmetry": 0.15}, "C8": {"Vzz_1e21_V_per_m2": 3.16, "asymmetry": 0.15}, "C9": {"Vzz_1e21_V_per_m2": 1.84, "asymmetry": 0.41}, "C10": {"Vzz_1e21_V_per_m2": -4.41, "asymmetry": 0.87}, "C11": {"Vzz_1e21_V_per_m2": 2.51, "asymmetry": 0.53}, "C12": {"Vzz_1e21_V_per_m2": 3.51, "asymmetry": 0.37}, "C13": {"Vzz_1e21_V_per_m2": 3.08, "asymmetry": 0.21}, "C14": {"Vzz_1e21_V_per_m2": 2.24, "asymmetry": 0.25}, "C15": {"Vzz_1e21_V_per_m2": 3.32, "asymmetry": 0.04}, "C16": {"Vzz_1e21_V_per_m2": 2.83, "asymmetry": 0.19}, "O1": {"Vzz_1e21_V_per_m2": -11.0, "asymmetry": 0.87, "isotope": "17O", "quadrupole_coupling_size_MHz": 6.81, "highest_NQR_line_MHz": 1.84}, "O2": {"Vzz_1e21_V_per_m2": -11.5, "asymmetry": 0.8, "isotope": "17O", "quadrupole_coupling_size_MHz": 7.11, "highest_NQR_line_MHz": 1.94}, "N": {"Vzz_1e21_V_per_m2": -7.55, "asymmetry": 0.29, "Vzz_axis": "at 52° to its shortest bond (to C)", "isotope": "14N", "quadrupole_coupling_size_MHz": 3.73, "highest_NQR_line_MHz": 3.07}, "H1": {"Vzz_1e21_V_per_m2": 2.87, "asymmetry": 0.04, "isotope": "2H", "quadrupole_coupling_size_MHz": 0.199, "highest_NQR_line_MHz": 0.151}, "H2": {"Vzz_1e21_V_per_m2": 2.66, "asymmetry": 0.07, "isotope": "2H", "quadrupole_coupling_size_MHz": 0.184, "highest_NQR_line_MHz": 0.141}, "H3": {"Vzz_1e21_V_per_m2": 2.64, "asymmetry": 0.04, "isotope": "2H", "quadrupole_coupling_size_MHz": 0.183, "highest_NQR_line_MHz": 0.139}, "H4": {"Vzz_1e21_V_per_m2": 2.91, "asymmetry": 0.06, "isotope": "2H", "quadrupole_coupling_size_MHz": 0.201, "highest_NQR_line_MHz": 0.154}, "H5": {"Vzz_1e21_V_per_m2": 2.8, "asymmetry": 0.06, "isotope": "2H", "quadrupole_coupling_size_MHz": 0.194, "highest_NQR_line_MHz": 0.148}, "H6": {"Vzz_1e21_V_per_m2": 2.9, "asymmetry": 0.05, "isotope": "2H", "quadrupole_coupling_size_MHz": 0.2, "highest_NQR_line_MHz": 0.153}, "H7": {"Vzz_1e21_V_per_m2": 2.74, "asymmetry": 0.03, "isotope": "2H", "quadrupole_coupling_size_MHz": 0.189, "highest_NQR_line_MHz": 0.143}, "H8": {"Vzz_1e21_V_per_m2": 2.61, "asymmetry": 0.07, "isotope": "2H", "quadrupole_coupling_size_MHz": 0.18, "highest_NQR_line_MHz": 0.138}, "H9": {"Vzz_1e21_V_per_m2": 2.68, "asymmetry": 0.04, "isotope": "2H", "quadrupole_coupling_size_MHz": 0.185, "highest_NQR_line_MHz": 0.141}, "H10": {"Vzz_1e21_V_per_m2": 2.9, "asymmetry": 0.05, "isotope": "2H", "quadrupole_coupling_size_MHz": 0.2, "highest_NQR_line_MHz": 0.153}, "H11": {"Vzz_1e21_V_per_m2": 2.88, "asymmetry": 0.03, "isotope": "2H", "quadrupole_coupling_size_MHz": 0.199, "highest_NQR_line_MHz": 0.151}, "H12": {"Vzz_1e21_V_per_m2": 2.85, "asymmetry": 0.07, "isotope": "2H", "quadrupole_coupling_size_MHz": 0.197, "highest_NQR_line_MHz": 0.151}, "H13": {"Vzz_1e21_V_per_m2": 2.83, "asymmetry": 0.05, "isotope": "2H", "quadrupole_coupling_size_MHz": 0.196, "highest_NQR_line_MHz": 0.149}, "H14": {"Vzz_1e21_V_per_m2": 2.88, "asymmetry": 0.07, "isotope": "2H", "quadrupole_coupling_size_MHz": 0.199, "highest_NQR_line_MHz": 0.153}, "F": {"Vzz_1e21_V_per_m2": 27.2, "asymmetry": 0.16}}}, "structure": {"cell": {"a": 5.4, "b": 9.395, "c": 13.33, "alpha": 84.56, "beta": 85.42, "gamma": 81.65}, "sites": [["Ag", "2i", 0.2573, 0.0812, 0.491], ["C", "2i", 0.0823, 0.5563, 0.4785], ["C", "2i", 0.1113, 0.6955, 0.136], ["C", "2i", 0.0855, 0.3102, 0.2936], ["C", "2i", 0.1334, 0.7721, 0.2182], ["C", "2i", 0.1677, 0.6372, 0.5604], ["C", "2i", 0.285, 0.8976, 0.7799], ["C", "2i", 0.3066, 0.9067, 0.8824], ["C", "2i", 0.3068, 0.5927, 0.1045], ["C", "2i", 0.2976, 0.238, 0.2343], ["C", "2i", 0.2882, 0.2315, 0.1307], ["C", "2i", 0.3562, 0.7508, 0.2672], ["C", "2i", 0.3888, 0.8377, 0.3528], ["C", "2i", 0.4813, 0.8266, 0.7227], ["C", "2i", 0.5213, 0.8409, 0.9283], ["C", "2i", 0.4484, 0.3525, 0.7647], ["C", "2i", 0.5261, 0.5671, 0.1554], ["O", "2i", 0.1988, 0.9191, 0.3865], ["O", "2i", 0.394, 0.1775, 0.6158], ["N", "2i", 0.0464, 0.2809, 0.3884], ["H", "2i", 0.023, 0.1538, 0.7536], ["H", "2i", -0.0442, 0.3911, 0.2523], ["H", "2i", 0.0192, 0.3656, 0.5755], ["H", "2i", 0.0601, 0.2854, 0.903], ["H", "2i", 0.1158, 0.9446, 0.7439], ["H", "2i", 0.1534, 0.9627, 0.9276], ["H", "2i", 0.2499, 0.5047, 0.4373], ["H", "2i", 0.2755, 0.5615, 0.6141], ["H", "2i", 0.2898, 0.714, 0.5254], ["H", "2i", 0.2868, 0.5325, 0.0409], ["H", "2i", 0.2765, 0.3674, 0.7262], ["H", "2i", 0.3223, 0.5147, 0.8678], ["H", "2i", 0.4644, 0.8187, 0.6429], ["H", "2i", 0.5399, 0.8433, 0.0085], ["F", "2i", 0.0819, 0.2984, 0.0856]], "relaxed_in": "r²SCAN+rVV10", "starting_structure": "a measured one from the Crystallography Open Database"}, "ground_state": {"method": "r²SCAN+rVV10", "program": "dft", "energy_above_hull_meV_per_atom": 235, "magnetic_order": "none"}, "notes_on_the_results": {"notes": ["By Löwdin's projections, N's p orbital along the axis of Vzz holds 1.57 electrons, and the two across it 1.16 each on average. These counts move charge from anions to cations, so they compare only between sites with like neighbours, and to about 0.03 electron. In our tests such counts followed large changes of a gradient, but not always those of about 10%.", "Where the asymmetry is near 1, Vzz's sign and axis say little.", "The remaining notes are on the crystal's structure and ground state.", "Its volume ends 9% smaller and its cell's b ends 9% shorter than in the measured structure from which it began. The calculation leaves out thermal and zero-point expansion."]}, "run_times": {"this_property": ["r²SCAN+rVV10 single point with electric field gradients (70 atoms, 60 k-points): 28 s on 16 vCPUs (AMD EPYC).", "r²SCAN+rVV10 single point (70 atoms, 60 k-points): 50 s on 16 vCPUs (AMD EPYC).", "Together these used 21 vCPU-minutes."]}}